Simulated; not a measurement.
{"formula": "WFe4Ru", "space_group": "F-43m", "property": "plasma frequency and Fermi velocity", "method": {"name": "r²SCAN", "program": "The DFT code and BoltzTraP2 26.3.1", "known_error": "In our tests on 28 metals, its plasma frequencies missed the measured ones by 13% in the median and were mostly too high, most of all in the magnets Fe and FeSn, at 1.7 and 2.6 times the measured."}, "notes": ["BoltzTraP2 interpolated the bands from 256 irreducible k-points. The sums over the Fermi surface are at 300 K, without spin–orbit coupling. The plasma frequency is Drude's, unscreened. All electrons are taken to have one mean free path λ, which isn't calculated. Correlations that make electrons heavier are left out.", "These are the figures of the magnetic order that is given, and can change much with that order.", "The remaining notes are on the crystal's structure and ground state.", "r²SCAN puts the magnetic metals Cr, Fe and Co too low in energy beside many of their compounds, so one that has been made can seem unstable, most of all where that element is among its competing phases.", "The magnetic orders were compared without spin–orbit coupling, which is strong on Ru, and can change which is lowest.", "r²SCAN can give a metal moments that are too large, or that the real one lacks, and can choose the wrong order."], "values": {"plasma_frequency_eV": 2.97, "rms_fermi_velocity_1e5_m_per_s": 2.08, "resistivity_times_mean_free_path_1e-16_ohm_m2": 14.8, "spin_polarisation_of_current_percent": 55}, "structure": {"cell": {"a": 6.696}, "sites": [["W", "4a", 0, 0, 0], ["Fe", "16e", 0.625, 0.625, 0.625], ["Ru", "4c", 0.25, 0.25, 0.25]], "relaxed_in": "r²SCAN", "starting_structure": "a calculated one from the Alexandria database"}, "ground_state": {"method": "r²SCAN", "program": "dft", "energy_above_hull_meV_per_atom": 144, "magnetic_order": "ferrimagnetic"}, "notes_on_the_results": {"notes": ["The mean plasma frequency is 2.62 eV for the majority spin and 1.41 eV for the minority spin, which add in squares. In these sums the two spins have 0.24 and 0.74 states per eV and atom, with root-mean-square velocities of 3.66 and 1.14 × 10⁵ m/s. With one relaxation time, the current's spin polarisation is 55%, in favour of the majority spin."]}, "run_times": {"this_property": ["r²SCAN single point with band energies, 2 runs (6 atoms, 11×11×11 k-mesh, spin-polarised): 20 s (bands at 45 k-points) and 27 s (bands at 104 k-points) on 4 vCPUs (AMD EPYC).", "r²SCAN single point with band energies, 3 runs (6 atoms, 11×11×11 k-mesh, spin-polarised): from 12 s (bands at 256 k-points) to 25 s (bands at 320 k-points) on 16 vCPUs (AMD EPYC), summing to 61 s.", "BoltzTraP2, band interpolation and Boltzmann transport, 3 runs (6 atoms, 13 bands): from 7 s (104 irreducible k-points) to 8 s (256 irreducible k-points) on 4 vCPUs (AMD EPYC), summing to 23 s.", "Together these used 21 vCPU-minutes."]}}